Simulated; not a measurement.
{"formula": "Ag4HgGe2S7", "space_group": "Cc", "property": "dielectric response", "method": {"name": "r²SCAN perturbation theory, at 0 K", "program": "dft"}, "notes": ["In our tests on crystals that have gaps under 1.5 eV and no Pb or Bi, the electronic permittivity was up to 40% off.", "The indices and the reflectance, at normal incidence, hold well below the gap and above the vibrations, and the polarisability is by Clausius and Mossotti's relation. A single permittivity is a mean over directions, and the single index and the reflectance follow from the mean electronic permittivity. The principal indices are listed lowest first, and the birefringence is their spread.", "Tensors have x along a and y in the plane of a and b, and a Born tensor is that of the atom at its site's listed position, with a row for each direction of the field. An element's sites are numbered in the structure's order.", "The listed frequencies are harmonic, at Γ and transverse, with each degenerate set given once. Stability away from Γ wasn't calculated.", "The static permittivity is for a cell that keeps its shape, so it leaves out any part from a piezoelectric strain.", "The values leave out spin–orbit coupling.", "The remaining notes are on the crystal's structure and ground state.", "r²SCAN puts Cu's and Ag's filled d levels too high, so such a compound's gap is typically 0.6 to 1.1 eV too narrow, and can close."], "caution": "Some of these results are doubtful; see the notes after them.", "values": {"static_permittivity": 13.4, "electronic_permittivity": 7.19, "ionic_permittivity": 6.22, "refractive_index": 2.68, "principal_refractive_indices": [2.634, 2.638, 2.771], "birefringence": 0.136, "reflectance_below_the_gap": 0.209, "electronic_polarisability_Å3_per_formula_unit": 51.1, "static_permittivity_tensor": [[11.7, 0, 0.4], [0, 14.2, 0], [0.4, 0, 14.4]], "electronic_permittivity_tensor": [[7.43, 0, 0.35], [0, 6.96, 0], [0.35, 0, 7.18]], "born_charges_e": [{"site": "Ag1", "mean": 1.11, "tensor": [[1.12, -0.05, 0.01], [0, 0.98, 0.08], [-0.07, -0.05, 1.22]]}, {"site": "Ag2", "mean": 1.09, "tensor": [[1.09, -0.06, 0.19], [0.06, 1.08, 0.02], [-0.05, -0.07, 1.1]]}, {"site": "Ag3", "mean": 1.09, "tensor": [[1.07, 0.17, -0.03], [0.08, 1.17, 0.02], [0.03, -0.02, 1.02]]}, {"site": "Ag4", "mean": 1.06, "tensor": [[1.03, 0.09, -0.05], [0.01, 1.0, 0.05], [-0.02, -0.05, 1.15]]}, {"site": "Hg", "mean": 2.61, "tensor": [[2.66, 0.02, 0.46], [-0.13, 2.77, 0.35], [0.08, -0.02, 2.4]]}, {"site": "Ge1", "mean": 3.01, "tensor": [[3.49, -0.25, -0.1], [0.26, 2.64, 0.34], [0.17, -0.1, 2.92]]}, {"site": "Ge2", "mean": 3.03, "tensor": [[3.04, 0.35, -0.09], [-0.48, 3.15, 0.42], [0.65, -0.12, 2.89]]}, {"site": "S1", "mean": -1.96, "tensor": [[-2.8, 0.58, 0.24], [0.53, -1.5, -0.14], [0.27, -0.19, -1.57]]}, {"site": "S2", "mean": -1.69, "tensor": [[-1.47, 0.2, -0.12], [0.3, -2.27, 0.3], [-0.15, 0.21, -1.34]]}, {"site": "S3", "mean": -1.66, "tensor": [[-1.47, -0.2, 0.24], [-0.15, -1.45, 0.47], [0.23, 0.5, -2.06]]}, {"site": "S4", "mean": -1.96, "tensor": [[-3.12, -0.59, -0.4], [-0.58, -1.23, 0.12], [-0.57, 0.17, -1.52]]}, {"site": "S5", "mean": -1.91, "tensor": [[-1.51, 0.19, 0.1], [-0.03, -2.9, -0.29], [0.15, -0.58, -1.32]]}, {"site": "S6", "mean": -1.92, "tensor": [[-1.45, 0.43, 0.35], [0.47, -2.18, -0.36], [0.3, -0.51, -2.14]]}, {"site": "S7", "mean": -1.9, "tensor": [[-1.68, 0.07, -0.79], [0.14, -1.26, 0.21], [-1.04, 0.38, -2.76]]}], "infrared_active_frequencies_cm-1": [22, 23, 24, 27, 32, 32, 33, 33, 34, 37, 38, 39, 40, 43, 45, 48, 52, 53, 56, 59, 59, 63, 65, 67, 72, 75, 83, 100, 102, 111, 118, 120, 121, 126, 130, 130, 134, 156, 165, 180, 182, 190, 195, 198, 198, 208, 208, 215, 218, 225, 229, 233, 237, 237, 240, 242, 242, 253, 254, 259, 261, 265, 265, 266, 276, 303, 304, 330, 334, 345, 346, 354, 357, 367, 371, 378, 389, 394, 400, 410, 415], "permittivity_that_each_adds": [0.88, 0.77, 0.01, 0.0, 0.0, 0.15, 0.12, 0.06, 0.01, 0.0, 0.03, 0.33, 0.0, 0.01, 0.06, 0.14, 0.09, 0.07, 0.0, 0.03, 0.02, 0.0, 0.01, 0.03, 0.04, 0.01, 0.0, 0.34, 0.62, 0.02, 0.23, 0.05, 0.0, 0.0, 0.0, 0.0, 0.02, 0.02, 0.0, 0.02, 0.0, 0.02, 0.0, 0.04, 0.07, 0.05, 0.13, 0.03, 0.08, 0.01, 0.39, 0.08, 0.02, 0.0, 0.02, 0.01, 0.0, 0.07, 0.01, 0.01, 0.03, 0.0, 0.05, 0.05, 0.01, 0.0, 0.1, 0.02, 0.14, 0.1, 0.0, 0.03, 0.0, 0.08, 0.11, 0.08, 0.02, 0.05, 0.05, 0.04, 0.04], "other_optical_frequencies_cm-1": [], "highest_polar_longitudinal_frequency_cm-1": 422}, "structure": {"cell": {"a": 17.621, "b": 6.818, "c": 10.585, "beta": 92.79}, "sites": [["Ag", "4a", 0, 0.1067, 0], ["Ag", "4a", 0.0644, 0.2815, 0.3645], ["Ag", "4a", 0.2144, 0.3136, 0.0716], ["Ag", "4a", 0.2775, 0.1711, 0.4555], ["Hg", "4a", 0.4293, 0.1648, 0.186], ["Ge", "4a", 0.1385, 0.179, 0.7119], ["Ge", "4a", 0.3487, 0.3291, 0.7844], ["S", "4a", 0.0495, 0.3299, 0.8215], ["S", "4a", 0.1074, 0.1254, 0.1683], ["S", "4a", 0.1638, 0.3384, 0.5404], ["S", "4a", 0.2439, 0.1703, 0.8556], ["S", "4a", 0.3147, 0.3594, 0.2522], ["S", "4a", 0.3902, 0.1855, 0.6122], ["S", "4a", 0.4342, 0.2882, 0.9418]], "relaxed_in": "r²SCAN", "starting_structure": "a calculated one from the Materials Project"}, "ground_state": {"method": "r²SCAN", "program": "dft", "energy_above_hull_meV_per_atom": 3, "magnetic_order": "none"}, "notes_on_the_results": {"notes": ["The least direct gap is only 1.00 eV in r²SCAN, whose gaps are usually too narrow, so the electronic permittivity and the figures that follow from it may be too large. In our tests r²SCAN's ε∞ was 7% above measurement in GaAs, but 29% in Cu₂O, whose band edge has d states.", "Of the 6.22 that the ions add to the mean permittivity, 0.88 comes from the vibration at 22 cm⁻¹ (kinetic energy 56% Ag, 31% Hg and 13% S), 0.77 from that at 23 cm⁻¹ (55% Ag and 32% Hg) and 0.62 from that at 102 cm⁻¹ (35% Ag, 29% S and 27% Ge). The polar vibrations' mean frequency, weighted by what each adds and taken over inverse squares, is 39 cm⁻¹.", "The lowest optical vibration's kinetic energy is 56% Ag, 31% Hg and 13% S, and the highest one's 66% S and 33% Ge."], "on_the_method": {"known_error": "In our tests against measurements, in r²SCAN, electronic permittivities over 5, in transition metals' compounds, were typically 16% too high (12 crystals), and static ones under 20 in those compounds were 13% off (10, mostly measured at room temperature)."}}, "run_times": {"this_property": ["r²SCAN DFPT Γ-point phonons, permittivity and Born charges with their ground state (28 atoms, 45 k-points, 144-point k-mesh for the density and further k-points of its own for the field's response): 14 min on 16 vCPUs (AMD EPYC).", "r²SCAN DFPT Γ-point phonons with their ground state (28 atoms, 162 k-points): 23 min on 16 vCPUs (AMD EPYC).", "Together these used 9.9 vCPU-hours."]}}